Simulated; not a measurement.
{"formula": "TiCo3Ir2Al2", "space_group": "P-4m2", "property": "optical response and colour of a metal", "method": {"name": "r²SCAN", "program": "dft", "known_error": "In our tests on 21 metals, its reflectance near 633 nm missed the measured one by 4 percentage points in the median, but by 19 to 28 in copper, TiN and AuAl₂, and in an earlier test by 38 in VN."}, "notes": ["The spectrum is that of independent particles, without local fields or spin–orbit coupling. The free electrons' damping isn't calculated, but taken as 0.1 eV. The transitions between bands are smeared by 0.1 eV, and their lifetimes, which would smooth peaks and dips, are left out.", "A reflectance is a flat surface's at normal incidence, and the colour is that of its mirror reflection in daylight. They and ε are means over polarisations. The film is free-standing and has that mean ε, and the sunlight is AM1.5G. The sphere is far smaller than the wavelength, and a value for a range is a mean over photon energy.", "These are the figures of the magnetic order that is given, and can change much with that order. The plasma energy and colour can be far off if the moments are false.", "The lowest plasmon is taken as the first energy at which ε₁ rises through zero with an ε₂ under 2, or under 5 if that zero is sharp. The strongest peak of energy loss can lie far higher. Over 8 eV ε₁ often grazes zero, so the plasmon can be many eV wide, and another zero could have counted. Its energy hasn't been tested against measurement.", "The remaining notes are on the crystal's structure and ground state.", "r²SCAN puts the magnetic metals Cr, Fe and Co too low in energy beside many of their compounds, so one that has been made can seem unstable, most of all where that element is among its competing phases.", "r²SCAN can give a metal moments that are too large, or that the real one lacks, and can choose the wrong order."], "structure": {"cell": {"a": 4.19, "c": 5.904}, "sites": [["Ti", "1a", 0, 0, 0], ["Co", "1c", 0.5, 0.5, 0.5], ["Co", "2g", 0, 0.5, 0.263], ["Ir", "2g", 0, 0.5, 0.7493], ["Al", "1b", 0.5, 0.5, 0], ["Al", "1d", 0, 0, 0.5]], "relaxed_in": "r²SCAN", "starting_structure": "a calculated one from the Open Quantum Materials Database"}, "values": {"unscreened_plasma_energy_of_free_electrons_eV": 3.28, "least_unscreened_plasma_energy_over_polarisations_eV": 2.22, "polarisation_of_plasmon_and_onset": "across c", "lowest_plasmon_eV": 19.56, "interband_onset_eV": null, "reflectance_percent": {"450 nm": 52, "550 nm": 53, "633 nm": 56, "650 nm": 55}, "permittivity_at_633_nm": {"ε1": 11, "ε2": 30}, "interband_ε2": {"0.5 eV": 22, "0.75 eV": 13, "1 eV": 19, "1.25 eV": 21, "1.5 eV": 25, "2 eV": 29, "3 eV": 24, "5 eV": 9.3}, "colour_CIELAB": {"L*": 78, "a*": 1, "b*": 1, "C*": 2}, "sunlight_absorbed_by_an_opaque_piece_percent": 47, "daylight_through_a_10_nm_film_percent": 17, "width_of_hyperbolic_range_eV": 0.0, "absorption_of_a_small_sphere_in_water_um2_per_um3": {"400 to 700 nm": 9.4, "700 to 1350 nm": 3.2}, "mean_interband_ε2_from_800_to_2500_nm": 19}, "ground_state": {"method": "r²SCAN", "program": "dft", "energy_above_hull_meV_per_atom": 83, "magnetic_order": "ferromagnetic"}, "notes_on_the_results": {"notes": ["The free electrons' plasma energy is 3.28 eV (3.7 across c and 2.2 along c). The plasmon is given for light polarised across c, where the crystal conducts best. That polarisation's ε₁ first rises through zero at 0.72 eV, but with an ε₂ of 19 that is too damped to count as a plasmon. The lowest zero that is sharp, or has little loss, is the plasmon at 19.56 eV.", "Up to 8 eV, the mean ε₂ of the transitions between bands has a local peak of 30 at 1.9 eV. For light polarised across c, the ε₂ of the transitions between bands is already over 1 at 0.3 eV, the lowest energy that is looked at, so no onset is given. A clear window, in which it stays under 1 just above the plasmon, is looked for only where the plasmon lies under 5 eV.", "At 633 nm, depending on the polarisation, it reflects 54% across c and 59% along c, a contrast of 6 points by the unrounded values.", "The absorption of a small sphere of it in water has no strong, clear peak between 0.5 and 5 eV, but rises to 54 μm² per μm³ by 5 eV. The sphere's plasmon needs ε₁ near −3.5 and a small ε₂.", "From 0.41 eV to 0.72 eV, ε₁ is negative for one polarisation and positive for another, and that is the widest of several such stretches. But to count as hyperbolic it has to be larger in size than ε₂ in both, and no such range is 0.05 eV wide. Within that stretch it comes nearest at 0.57 eV, where ε is −15 + 26i across c and 9.3 + 16i along c."]}, "run_times": {"this_property": ["r²SCAN single point with independent-particle optics (8 atoms, 864 k-points, 121 bands, k·p interpolation between the k-points, spin-polarised): 3.7 min on 4 vCPUs (AMD EPYC)."]}}